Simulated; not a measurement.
{"formula": "Ti2Rh", "space_group": "I4/mmm", "property": "surface energy and work function", "of": {"face": "(1 0 1)", "termination": "Ti, with Rh at 0.98 Å beneath it as cut"}, "method": {"name": "r²SCAN on a slab", "program": "dft", "known_error": "In our r²SCAN tests, work functions were 0.2 eV too low on average and up to 0.7 (37 faces of 16 crystals), and five elements' mean surface energies within 21% of measurement; compounds' are untested."}, "notes": ["The surface stress is rough: in our test on one face of a metal, it went from 0.8 to 1.9 N/m with the mesh and the thickness.", "The cut breaks 31.9 Ti–Ti (2.77 to 3.17 Å), 25.5 Ti–Rh (2.68 Å) and 6.4 Rh–Rh (3.05 Å) bonds per nm², for the two new faces together.", "The slab is bare and stoichiometric. A learned potential (PET-OMat) chose its cut and starting positions, from which r²SCAN relaxed it. A reconstruction may have been missed, and no other thickness was tried."], "values": {"surface_energy_J_per_m2": 2.46, "work_function_eV": 3.31, "tensile_surface_stress_averaged_over_directions_N_per_m": 2.9, "outer_atoms_move_out_from_slab_middle_A": {"Ti": -0.08}}, "structure": {"cell": {"a": 3.049, "c": 9.808}, "sites": [["Ti", "4e", 0, 0, 0.3384], ["Rh", "2a", 0, 0, 0]], "relaxed_in": "r²SCAN", "starting_structure": "a calculated one from the Materials Project", "slab": {"atoms": 15, "thickness_A": 14.6, "surface_cell": {"a": 3.05, "b": 5.36, "gamma": 106.5}}}, "ground_state": {"method": "r²SCAN", "program": "dft", "energy_above_hull_meV_per_atom": 0, "magnetic_order": "none"}, "run_times": {"this_property": ["The learned potential PET-OMat, screening and relaxations of candidate slabs, 3 runs (at most 112 atoms): from 20 s (1 face) to 54 s (13 faces) on 16 vCPUs (Intel Xeon), summing to 95 s.", "r²SCAN relaxation in a fixed cell, 3 runs (cell with vacuum, 4 steps): from 87 s (21 atoms, 81 k-points) to 1.7 min (15 atoms, 84 k-points) on 16 vCPUs, summing to 4.7 min.", "r²SCAN relaxation in a fixed cell (9 atoms, 144 k-points, cell with vacuum, 4 steps): 1.9 min on 4 vCPUs (Intel Xeon).", "r²SCAN single point, 4 runs: from 24 s (6 atoms, 2,366 k-points) to 53 s (21 atoms, 169 k-points, cell with vacuum) on 16 vCPUs, summing to 2.9 min.", "r²SCAN single point, 4 runs: from 45 s (3 atoms, 4,536 k-points) to 76 s (3 atoms, 4,554 k-points) on 4 vCPUs (Intel Xeon), summing to 4.0 min.", "Together these used 2.8 vCPU-hours.", "These runs were for 4 cuts of its faces together."]}}